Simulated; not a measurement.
{"formula": "Y3Co4Ga4", "space_group": "I-43m", "property": "magnetic moments under pressure", "method": {"name": "r²SCAN, from cells of slightly less and more volume with the shape and atoms relaxed, at 0 K", "program": "dft", "known_error": "In our tests of r²SCAN on three strongly magnetic metals, the net moment's fall with pressure was within 12% of the measured one in two of them, but three times too small in YFe₂, and in 29 crystals whose d ln m/d ln V was 1 or more, another meta-GGA found no magnetic order in half, and typically differed by a factor of two in the rest."}, "notes": ["The remaining notes are on the crystal's structure and ground state.", "r²SCAN puts the magnetic metals Cr, Fe and Co too low in energy beside many of their compounds, so one that has been made can seem unstable, most of all where that element is among its competing phases.", "r²SCAN can give a metal moments that are too large, or that the real one lacks, and can choose the wrong order."], "caution": "The crystal's structure or ground state is in some doubt; see the notes after the results.", "structure": {"cell": {"a": 7.276}, "sites": [["Y", "6b", 0, 0.5, 0.5], ["Co", "8c", 0.1203, 0.1203, 0.1203], ["Ga", "8c", 0.3021, 0.3021, 0.3021]], "relaxed_in": "r²SCAN", "starting_structure": "a calculated one from the Alexandria database"}, "values": {"log_moment_slope_with_log_volume": 4.29, "hydrostatic_bulk_modulus_GPa": 91.6}, "ground_state": {"method": "r²SCAN", "program": "dft", "energy_above_hull_meV_per_atom": 78, "magnetic_order": "antiferromagnetic"}, "notes_on_the_results": {"notes": ["With 2% less and more volume (steps of 0.02 in ln V), and the shape and atoms relaxed, in the same magnetic order, the pressure changes by +1.91 and −1.76 GPa, which is a bulk modulus of 91.6 GPa.", "The integral of the spin density's size, which is 0.48 μB per atom, changes by −9.25% when squeezed and by +7.90% when stretched, so d ln m/d ln V is 4.29.", "The remaining notes are on the crystal's structure and ground state.", "In its magnetic order, a distortion strains the crystal by up to 1.1% and shifts atoms by up to 0.04 Å, which is averaged out in the structure that is given."]}, "run_times": {"this_property": ["r²SCAN relaxation in a fixed cell, 8 runs (22 atoms, 256 k-points, spin-polarised): from 2.2 min (2 steps) to 5.7 min (6 steps) on 16 vCPUs (AMD EPYC), summing to 31 min."]}}